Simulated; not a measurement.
{"formula": "PtP2O6F2", "space_group": "P-3", "property": "phonon spectrum", "method": {"name": "harmonic phonons by finite displacements in r²SCAN+rVV10", "program": "The DFT code for the forces and phonopy 4.13 for the interpolation, with our own scripts for the force constants and sums", "known_error": "In our tests of r²SCAN on insulators without moments, the highest optical frequency at Γ, without any longitudinal shift, was typically 1.3% from the measured one (91 crystals) and the entropy at 298 K 1.2% (62), with nine in ten within about 6 and 4%, but one soft polar mode was 30% too low."}, "notes": ["The force constants are from frozen waves at 4 distinct wavevectors, on a superlattice that is at least 9 Å across.", "The LO–TO splitting is from Born charges and ε∞ found by perturbation theory with r²SCAN.", "The optical frequencies at Γ are without the shift of the longitudinal modes.", "The sums over the modes are given whether or not the crystal survives to each temperature, and leave out anharmonicity and thermal expansion.", "An instability between the calculated wavevectors could be missed, as could a weak one to a uniform strain.", "The Debye temperature is that of a Debye spectrum with the same mean frequency, and can lie far from the usual one, which rests on the sound waves.", "The dispersion's lines are in the reciprocal axes of the conventional cell, and run from Γ up to the wave that doubles the primitive cell. A point with * is interpolated, which is least sure for the lowest branches, and can make a real mode imaginary. At ζ = 0 the longitudinal modes have their shift for that direction. On a superlattice under 10 Å across, a low mode with * can be off by half or more, as one was in our test of HfVGe.", "The values leave out spin–orbit coupling.", "The remaining notes are on the crystal's structure and ground state.", "In our tests on compounds of Rh, Ir, Pd, Pt or Au with oxygen or a halogen, the gap in r²SCAN+rVV10 was typically 30 to 50% narrower than HSE06's, which may itself be too wide."], "caution": "Some of these results are doubtful; see the notes after them.", "values": {"has_imaginary_modes": false, "highest_frequency_cm-1": 1200, "optical_frequencies_at_gamma_cm-1": [138, 138, 152, 152, 211, 231, 231, 264, 275, 275, 386, 386, 400, 400, 419, 419, 502, 533, 612, 612, 636, 636, 897, 921, 1010, 1037, 1037, 1074, 1127, 1127], "highest_longitudinal_frequency_at_gamma_cm-1": 1187, "frequencies_at_zone_boundary_cm-1": {"A": [36, 36, 44, 128, 128, 173, 173, 207, 211, 211, 266, 282, 282, 382, 390, 400, 400, 419, 419, 505, 547, 612, 612, 636, 636, 915, 929, 1037, 1037, 1074, 1083, 1127, 1127], "L": [69, 99, 125, 139, 152, 168, 171, 222, 223, 232, 244, 255, 282, 367, 377, 385, 395, 408, 428, 497, 525, 610, 629, 653, 661, 907, 909, 1019, 1042, 1051, 1055, 1132, 1193], "M": [71, 108, 122, 130, 154, 169, 185, 210, 214, 233, 248, 258, 284, 364, 374, 387, 398, 407, 426, 497, 527, 609, 633, 653, 661, 901, 911, 1032, 1043, 1047, 1050, 1130, 1198]}, "dispersion_cm-1": {"(ζ, 0, 0)": {"ζ = 0": [0, 0, 0, 138, 138, 152, 156, 211, 231, 231, 264, 275, 285, 386, 386, 401, 401, 419, 426, 502, 533, 612, 612, 636, 648, 897, 921, 1010, 1037, 1074, 1127, 1127, 1187], "ζ = 1/4*": [41, 69, 97, 135, 137, 170, 178, 205, 220, 240, 259, 268, 272, 373, 381, 397, 403, 404, 428, 508, 519, 612, 627, 644, 653, 897, 917, 1008, 1039, 1055, 1104, 1129, 1198], "ζ = 1/2": [71, 108, 122, 130, 154, 169, 185, 210, 214, 233, 248, 258, 284, 364, 374, 387, 398, 407, 426, 497, 527, 609, 633, 653, 661, 901, 911, 1032, 1043, 1047, 1050, 1130, 1198]}, "(ζ, ζ, 0)": {"ζ = 0": [0, 0, 0, 138, 138, 152, 156, 211, 231, 231, 264, 275, 285, 386, 386, 401, 401, 419, 426, 502, 533, 612, 612, 636, 648, 897, 921, 1010, 1037, 1074, 1127, 1127, 1187], "ζ = 1/3*": [67, 124, 124, 143, 143, 176, 196, 207, 207, 231, 248, 248, 278, 382, 382, 386, 397, 397, 412, 510, 510, 616, 650, 650, 650, 904, 904, 1026, 1026, 1046, 1108, 1108, 1182], "ζ = 1/2": [71, 108, 122, 130, 154, 169, 185, 210, 214, 233, 248, 258, 284, 364, 374, 387, 398, 407, 426, 497, 527, 609, 633, 653, 661, 901, 911, 1032, 1043, 1047, 1050, 1130, 1198]}, "(0, 0, ζ)": {"ζ = 0": [0, 0, 0, 138, 138, 152, 152, 211, 231, 231, 266, 275, 275, 386, 388, 401, 401, 419, 419, 502, 549, 612, 612, 636, 636, 921, 923, 1037, 1037, 1074, 1084, 1127, 1127], "ζ = 1/4*": [25, 25, 31, 132, 132, 162, 162, 209, 222, 222, 266, 279, 279, 383, 390, 400, 400, 419, 419, 504, 548, 612, 612, 636, 636, 917, 927, 1037, 1037, 1074, 1083, 1127, 1127], "ζ = 1/2": [36, 36, 44, 128, 128, 173, 173, 207, 211, 211, 266, 282, 282, 382, 390, 400, 400, 419, 419, 505, 547, 612, 612, 636, 636, 915, 929, 1037, 1037, 1074, 1083, 1127, 1127]}}, "density_of_states": {"bin_width_cm-1": 100, "percent_of_modes": [5, 16, 18, 10, 8, 6, 12, 0, 0, 6, 11, 7]}, "mean_frequency_cm-1": 503, "mean_frequency_by_element_cm-1": {"Pt": 204, "P": 645, "O": 545, "F": 383}, "debye_temperature_of_the_mean_frequency_K": 965, "widest_gap_cm-1": 235, "branch_groups": [{"branches": 13, "range_cm-1": [0, 285], "kinetic_energy_percent": {"O": 42, "F": 27, "Pt": 20, "P": 12}}, {"branches": 6, "range_cm-1": [364, 429], "kinetic_energy_percent": {"O": 61, "F": 18, "P": 17}}, {"branches": 2, "range_cm-1": [497, 549], "kinetic_energy_percent": {"O": 85}}, {"branches": 4, "range_cm-1": [609, 662], "kinetic_energy_percent": {"O": 70, "P": 23}}, {"branches": 2, "range_cm-1": [897, 929], "kinetic_energy_percent": {"F": 55, "P": 27, "O": 17}}, {"branches": 6, "range_cm-1": [1007, 1200], "kinetic_energy_percent": {"O": 67, "P": 31}}], "zero_point_energy_meV_per_atom": 93.6, "vibrational_free_energy_meV_per_atom": {"50 K": 93, "100 K": 92, "200 K": 84, "298 K": 71, "600 K": -2, "1000 K": -149}, "vibrational_entropy_J_per_K_mol_atoms": {"50 K": 1.2, "100 K": 4.1, "200 K": 10.5, "298 K": 16.1, "600 K": 29.3, "1000 K": 40.8}, "isochoric_heat_capacity_J_per_K_mol_atoms": {"50 K": 2.4, "100 K": 6.4, "200 K": 12.3, "298 K": 16.0, "600 K": 21.4, "1000 K": 23.5}, "isochoric_specific_heat_at_298_K_J_per_g_K": 0.449, "mean_on_site_force_constant_N_per_m": {"Pt": 756, "P": 1007, "O": 388, "F": 257}, "rms_displacement_along_one_axis_at_298_K_Å": {"Pt": 0.071, "P": 0.077, "O": 0.1, "F": 0.115}, "rms_displacement_along_one_axis_at_0_K_Å": {"Pt": 0.027, "P": 0.04, "O": 0.057, "F": 0.063}, "rms_displacement_by_axis_at_298_K_Å": {"Pt": {"c": 0.089, "perpendicular to c": 0.061}, "P": {"c": 0.09, "perpendicular to c": 0.07}, "O": {"c": 0.124, "perpendicular to c": 0.085}, "F": {"c": 0.093, "perpendicular to c": 0.125}}}, "structure": {"cell": {"a": 4.797, "c": 6.79}, "sites": [["Pt", "1a", 0, 0, 0], ["P", "2d", "1/3", "2/3", 0.2314], ["O", "6g", 0.0373, 0.3489, 0.1751], ["F", "2d", "1/3", "2/3", 0.4581]], "relaxed_in": "r²SCAN+rVV10", "starting_structure": "a calculated one from the Alexandria database"}, "ground_state": {"method": "r²SCAN+rVV10", "program": "dft", "energy_above_hull_meV_per_atom": 0, "magnetic_order": "none"}, "notes_on_the_results": {"notes": ["The zone's boundary is listed only where a wave doubles the cell. The softest mode there has 52% of its kinetic energy on Pt, 27% on O and 16% on P, and moves the atoms mostly perpendicular to c.", "The displacements are rough, since they rest on long waves that slide layers, chains or molecules past one another."]}, "run_times": {"this_property": ["r²SCAN+rVV10 single point (11 atoms, 144 k-points): 8 s on 4 vCPUs (AMD EPYC).", "r²SCAN+rVV10 single point, 54 runs: from 6 s (11 atoms, 144 k-points) to 15 s (22 atoms, 72 k-points) on 16 vCPUs (AMD EPYC), summing to 9.5 min.", "r²SCAN DFPT permittivity and Born charges with their ground state (11 atoms, 81 k-points, further k-points of its own for the field's response): 10 s on 16 vCPUs (AMD EPYC).", "phonopy, phonon spectrum and thermal properties from given force constants (11 atoms): 19 s on 4 vCPUs (Intel Xeon).", "phonopy, phonon density of states from given force constants (11 atoms): 11 s on 4 vCPUs (Intel Xeon).", "phonopy, phonon dispersion from given force constants (11 atoms): 2 s on 4 vCPUs (Intel Xeon).", "Together these used 2.6 vCPU-hours."]}}